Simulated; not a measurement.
{"material": "amorphous SiO₂/largely crystalline HfO₂ with an oxide layer of 50% Ag and 50% Dy", "family": "dipole layers between amorphous silica and largely crystalline hafnia", "design": {"dopant": "Ag", "codopant": "Dy", "share": 50}, "added_cations_1e14_per_cm2": {"Ag": 3.63, "Dy": 3.63}, "method": "Learned potentials made this structure. NEP89 quenched the two films, and PET-MAD relaxed them, and then, with every mass set to 25 u, melted the middle of the stack at 5000 K, held it at 3200 K for 4.5 ps, cooled it to 1400 K in 9 ps and then to 100 K, and relaxed it. r²SCAN in our DFT code at 500 eV (PAW, Γ point, dipole correction) then relaxed it for up to 12 steps, towards 0.12 eV/Å. Atoms tagged 0 stayed where the potentials put them, and those tagged 2 moved as one body. The undoped stacks' and crystalline oxides' values were calculated beforehand in our DFT code, with the same PAW files. A threshold shift is the vacuum step of a blank, which is the same stack with a layer of HfO₂, less this stack's. The learned potential is poor for open 4f shells, so it melted Y in place of Dy, and only the DFT relaxation tells the two apart. There Dy is trivalent, with its 4f electrons held in the core, so their levels are left out of the gap.", "check_against_measurements": "This method missed its check: for six elements, differences between mean shifts were 0.32 V off, where 0.25 was allowed and predicting no change gives 0.44. That supports a large change's direction, and not its size. The other quantities are unchecked. No measured shift was compared for Ag. Measured with Dy alone, in other stacks: about −0.25 V from a 1 nm cap, of which an unknown share reached the interface (Van Elshocht et al., Journal of Vacuum Science and Technology B 27, 209, 2009).", "limits": "There is no silicon channel, gate metal or fixed charge, and the layer was put at the interface by hand. The potentials have no explicit long-range electrostatics. PET-MAD's energies favour large dipoles more than r²SCAN's do, so it probably exaggerates differences between layers. The slab's free faces can set its gap. The melt's height is fixed by an assumed volume for each oxide, which the added thickness mostly repeats.", "note": "This is one small glass. Its step scatters from glass to glass by 0.6 to 1.2 V, depending on the layer, so only the mean of many is a prediction. A state's shares are as our DFT code divides it among the atoms, and another division would give other shares.", "caution": "Some of these results are doubtful; see the notes after them.", "zero_of_the_shifts": "The blank only adds HfO₂ to HfO₂, which should shift nothing, yet its vacuum step lies 0.26 ± 0.05 V from that of the stack with no layer, for an unknown cause. So the zero of these shifts is unsure by about that much, and those from the blank were mostly more negative than the measured ones.", "threshold_shift_of_all_cells_V": {"mean": -0.834, "standard_error": 0.084, "cells": 120, "mean_from_the_stack_with_no_layer": -0.566}, "r2SCAN": {"vacuum_step_hafnia_less_silica_eV": -1.494, "slab_gap_eV": 2.507, "highest_filled_state_shares": {"O": 0.38, "Si": 0.01, "Hf": 0.02, "Dy": 0.01, "Ag": 0.58}, "lowest_empty_state_shares": {"O": 0.45, "Si": 0.01, "Hf": 0.16, "Dy": 0.07, "Ag": 0.3}, "threshold_shift_V": 0.72, "largest_force_left_eV_per_angstrom": 0.102, "dopants": {"Ag": {"effective_coordination_number": 2.37, "oxygen_bond_angstrom": 2.228, "share_of_its_oxygens_on_Si": 0.38, "share_of_its_oxygens_on_Hf": 0.38}, "Dy": {"effective_coordination_number": 4.68, "oxygen_bond_angstrom": 2.223, "share_of_its_oxygens_on_Si": 0.28, "share_of_its_oxygens_on_Hf": 0.67}}, "Si_O_Si_bridges": 44, "oxygens_on_one_Si": 8, "O_O_bonds": 0}, "structure_from_the_learned_potentials": {"cell_angstrom": [10.5, 10.5, 29.0], "elements": "O O O O O O Si O O O O Si O Si O O O O O O Si Si O O O Si O O Si Si O O Si O O O Si Si O O O Si O Si O Si O O O O O Si Si Si O O Si Si O Si O Si O Si O O O Si O O O Si O O O Hf O O O Hf Hf Hf O O O Hf Hf O O O O O O O O O O O Hf O O Hf O Hf O Hf O O Hf Hf O O Hf O O Hf Hf Hf O O O O O Hf Hf Hf O O O O O O Hf O O O Hf Hf O O Hf Hf O O Dy O Dy Ag O O O Ag Ag Dy Ag Dy O O O O", "tags": "1000110101101101010001000110101111010011010010111001100011011011001000101211222212112122121222211111122121122121211221122221211112122112111222121111111111111111", "positions_angstrom": [[1.221, 7.681, 12.821], [0.661, 9.747, 8.313], [6.392, 0.08, 6.048], [7.056, 6.276, 7.938], [10.459, 3.083, 11.93], [6.696, 4.309, 9.839], [3.548, 4.322, 8.56], [0.91, 3.46, 14.422], [1.014, 5.761, 5.69], [3.228, 0.181, 16.066], [7.612, 0.208, 12.514], [2.032, 4.522, 5.989], [5.532, 7.591, 10.287], [6.405, 9.003, 10.028], [0.21, 8.219, 6.195], [0.385, 4.116, 9.619], [8.786, 9.761, 7.037], [3.725, 5.581, 9.544], [6.623, 9.384, 8.462], [3.448, 2.837, 9.207], [7.683, 5.137, 8.868], [6.16, 0.83, 12.02], [4.848, 4.446, 7.59], [6.923, 8.059, 6.112], [3.56, 4.6, 5.337], [10.416, 5.682, 9.526], [5.138, 5.127, 11.638], [0.083, 6.417, 8.101], [1.479, 10.464, 9.579], [8.781, 2.547, 8.062], [7.899, 8.867, 10.673], [3.328, 7.03, 11.594], [1.786, 10.18, 15.277], [5.167, 0.608, 13.278], [0.452, 0.403, 5.934], [1.805, 5.025, 12.448], [10.4, 6.648, 6.491], [6.131, 1.59, 6.615], [0.838, 6.538, 10.532], [9.872, 9.496, 12.503], [1.228, 3.154, 5.54], [1.792, 6.524, 11.839], [7.602, 1.926, 7.174], [0.953, 1.858, 6.501], [1.475, 9.581, 10.943], [5.069, 4.354, 5.984], [8.823, 5.788, 9.869], [5.72, 10.308, 10.782], [7.476, 4.676, 12.476], [2.431, 1.623, 7.11], [10.278, 2.245, 7.555], [0.53, 4.162, 13.065], [10.434, 2.714, 10.344], [3.51, 1.493, 8.302], [5.62, 2.829, 5.663], [5.017, 1.381, 7.769], [8.292, 9.231, 12.228], [6.41, 4.078, 11.447], [8.871, 6.285, 6.005], [4.526, 6.346, 10.738], [0.897, 1.438, 10.003], [7.275, 6.494, 6.346], [7.707, 7.958, 13.061], [0.976, 9.257, 12.472], [2.263, 4.556, 7.601], [8.531, 4.134, 7.93], [8.963, 2.279, 9.686], [10.399, 9.663, 6.867], [6.222, 5.468, 5.591], [3.064, 0.186, 9.112], [1.838, 10.075, 13.599], [7.186, 9.444, 6.927], [0.104, 8.366, 18.56], [3.915, 10.196, 23.651], [5.189, 9.482, 18.83], [9.2, 5.31, 19.514], [9.151, 2.549, 21.649], [7.411, 7.756, 23.605], [7.417, 10.198, 23.654], [5.662, 3.797, 23.233], [5.682, 2.802, 19.462], [7.414, 1.138, 22.128], [7.278, 1.329, 19.904], [7.625, 8.934, 19.312], [3.912, 2.503, 23.6], [9.542, 9.586, 19.628], [3.917, 6.383, 22.127], [9.164, 0.019, 21.84], [7.788, 3.759, 19.321], [3.912, 4.946, 23.659], [2.485, 9.452, 19.199], [2.157, 2.543, 21.648], [0.417, 4.942, 23.663], [9.159, 7.797, 21.648], [5.666, 0.02, 21.836], [9.102, 5.688, 17.626], [9.271, 2.913, 17.373], [5.733, 4.133, 17.837], [2.178, 3.078, 19.497], [7.477, 6.392, 20.05], [0.109, 0.836, 20.05], [5.667, 9.048, 23.226], [5.66, 2.546, 21.645], [4.049, 5.392, 18.181], [7.412, 4.947, 23.663], [9.234, 2.202, 19.2], [2.458, 4.182, 17.79], [0.407, 2.5, 23.604], [9.161, 3.797, 23.238], [5.93, 7.722, 19.527], [5.666, 5.267, 21.843], [3.934, 1.492, 19.974], [7.414, 6.386, 22.133], [3.969, 6.73, 19.886], [5.154, 7.041, 14.618], [2.168, 9.045, 23.226], [0.418, 6.38, 22.131], [6.866, 10.496, 18.136], [0.17, 3.663, 19.629], [2.173, 7.792, 21.641], [7.407, 2.504, 23.606], [3.921, 7.753, 23.599], [9.165, 5.27, 21.851], [1.983, 7.606, 19.416], [3.914, 1.134, 22.126], [8.226, 6.076, 13.728], [0.422, 6.346, 20.066], [7.178, 2.425, 15.797], [8.928, 0.308, 18.186], [0.422, 7.751, 23.598], [1.43, 8.682, 15.793], [2.166, 5.265, 21.841], [9.165, 9.049, 23.231], [2.068, 1.656, 18.156], [5.398, 1.441, 17.874], [0.415, 10.192, 23.657], [7.618, 4.021, 16.887], [3.545, 0.277, 18.314], [4.032, 4.062, 19.769], [2.162, 0.017, 21.837], [0.413, 1.132, 22.13], [2.163, 3.796, 23.233], [0.761, 0.843, 15.639], [5.667, 7.795, 21.641], [6.709, 7.647, 15.967], [5.623, 6.836, 17.767], [1.976, 2.703, 16.082], [4.538, 4.984, 14.899], [7.324, 5.32, 15.376], [8.856, 7.41, 15.378], [6.565, 9.843, 16.315], [9.174, 1.469, 15.369], [3.267, 7.585, 15.405], [0.023, 7.211, 16.619], [4.825, 8.893, 13.431], [5.33, 1.366, 15.364], [3.977, 3.009, 15.36], [6.186, 2.446, 11.651], [2.449, 6.753, 17.71], [9.978, 5.358, 13.414]]}, "structure_after_r2SCAN": {"cell_angstrom": [10.5, 10.5, 29.0], "elements": "O O O O O O Si O O O O Si O Si O O O O O O Si Si O O O Si O O Si Si O O Si O O O Si Si O O O Si O Si O Si O O O O O Si Si Si O O Si Si O Si O Si O Si O O O Si O O O Si O O O Hf O O O Hf Hf Hf O O O Hf Hf O O O O O O O O O O O Hf O O Hf O Hf O Hf O O Hf Hf O O Hf O O Hf Hf Hf O O O O O Hf Hf Hf O O O O O O Hf O O O Hf Hf O O Hf Hf O O Dy O Dy Ag O O O Ag Ag Dy Ag Dy O O O O", "tags": "1000110101101101010001000110101111010011010010111001100011011011001000101211222212112122121222211111122121122121211221122221211112122112111222121111111111111111", "positions_angstrom": [[1.158, 7.662, 12.765], [0.661, 9.747, 8.313], [6.392, 0.08, 6.048], [7.056, 6.276, 7.938], [10.374, 3.108, 11.903], [6.659, 4.278, 9.772], [3.548, 4.322, 8.56], [0.45, 3.649, 14.457], [1.014, 5.761, 5.69], [2.797, 0.07, 15.92], [7.438, 0.139, 12.49], [2.032, 4.522, 5.989], [5.482, 7.536, 10.247], [6.34, 8.943, 9.983], [0.21, 8.219, 6.195], [0.368, 4.097, 9.588], [8.786, 9.761, 7.037], [3.674, 5.584, 9.532], [6.623, 9.384, 8.462], [3.448, 2.837, 9.207], [7.683, 5.137, 8.868], [6.002, 0.755, 11.926], [4.848, 4.446, 7.59], [6.923, 8.059, 6.112], [3.56, 4.6, 5.337], [10.405, 5.662, 9.509], [5.098, 5.059, 11.589], [0.083, 6.417, 8.101], [1.468, 10.473, 9.562], [8.781, 2.547, 8.062], [7.834, 8.833, 10.612], [3.299, 6.972, 11.612], [1.381, 10.074, 15.13], [4.913, 0.53, 13.092], [0.452, 0.403, 5.934], [1.711, 5.009, 12.496], [10.4, 6.648, 6.491], [6.131, 1.59, 6.615], [0.85, 6.498, 10.502], [9.709, 9.376, 12.458], [1.228, 3.154, 5.54], [1.753, 6.488, 11.831], [7.602, 1.926, 7.174], [0.953, 1.858, 6.501], [1.37, 9.541, 10.883], [5.069, 4.354, 5.984], [8.815, 5.775, 9.876], [5.614, 10.229, 10.695], [7.433, 4.497, 12.371], [2.431, 1.623, 7.11], [10.278, 2.245, 7.555], [0.317, 4.258, 13.009], [10.41, 2.709, 10.326], [3.51, 1.493, 8.302], [5.62, 2.829, 5.663], [5.017, 1.381, 7.769], [8.124, 9.17, 12.179], [6.335, 3.973, 11.355], [8.871, 6.285, 6.005], [4.488, 6.306, 10.73], [0.894, 1.443, 10.01], [7.275, 6.494, 6.346], [7.435, 7.902, 12.935], [0.818, 9.203, 12.375], [2.263, 4.556, 7.601], [8.531, 4.134, 7.93], [8.945, 2.259, 9.678], [10.399, 9.663, 6.867], [6.222, 5.468, 5.591], [3.064, 0.186, 9.112], [1.625, 10.074, 13.485], [7.186, 9.444, 6.927], [-0.354, 8.155, 18.264], [3.428, 9.977, 23.354], [4.702, 9.29, 18.577], [8.734, 5.101, 19.23], [8.664, 2.33, 21.352], [6.924, 7.537, 23.308], [6.93, 9.98, 23.356], [5.175, 3.578, 22.936], [5.226, 2.626, 19.171], [6.927, 0.92, 21.831], [6.801, 1.126, 19.614], [7.147, 8.713, 19.016], [3.426, 2.284, 23.303], [9.068, 9.375, 19.314], [3.43, 6.164, 21.83], [8.677, -0.2, 21.542], [7.317, 3.542, 19.009], [3.424, 4.728, 23.362], [1.991, 9.254, 18.939], [1.67, 2.324, 21.351], [-0.07, 4.724, 23.366], [8.672, 7.578, 21.351], [5.179, -0.199, 21.539], [8.682, 5.48, 17.354], [8.807, 2.722, 17.079], [5.269, 3.96, 17.546], [1.704, 2.902, 19.246], [6.991, 6.17, 19.754], [-0.38, 0.606, 19.76], [5.18, 8.829, 22.928], [5.173, 2.328, 21.348], [3.586, 5.198, 17.89], [6.925, 4.729, 23.366], [8.768, 1.99, 18.885], [1.968, 4.016, 17.552], [-0.08, 2.282, 23.307], [8.674, 3.579, 22.941], [5.46, 7.519, 19.238], [5.179, 5.048, 21.546], [3.465, 1.299, 19.712], [6.927, 6.168, 21.836], [3.492, 6.526, 19.596], [4.74, 6.918, 14.356], [1.681, 8.826, 22.929], [-0.069, 6.162, 21.834], [6.373, 10.297, 17.883], [-0.313, 3.445, 19.358], [1.686, 7.573, 21.344], [6.92, 2.286, 23.309], [3.434, 7.535, 23.302], [8.678, 5.052, 21.554], [1.519, 7.405, 19.136], [3.427, 0.915, 21.829], [7.989, 6.032, 13.56], [-0.05, 6.137, 19.77], [6.694, 2.312, 15.503], [8.44, 0.092, 17.887], [-0.064, 7.532, 23.3], [1.005, 8.57, 15.584], [1.679, 5.046, 21.544], [8.678, 8.831, 22.934], [1.584, 1.481, 17.935], [4.932, 1.267, 17.61], [-0.072, 9.973, 23.359], [7.168, 3.877, 16.598], [3.068, 0.088, 18.089], [3.578, 3.872, 19.484], [1.675, -0.202, 21.54], [-0.074, 0.914, 21.833], [1.676, 3.578, 22.936], [0.317, 0.724, 15.423], [5.18, 7.577, 21.344], [6.275, 7.484, 15.716], [5.152, 6.658, 17.477], [1.541, 2.56, 15.883], [4.078, 4.855, 14.623], [6.96, 5.211, 15.12], [8.472, 7.289, 15.221], [6.081, 9.68, 16.056], [8.692, 1.253, 15.062], [2.857, 7.462, 15.167], [-0.321, 6.972, 16.368], [4.453, 8.852, 13.258], [4.871, 1.234, 15.167], [3.508, 2.882, 15.094], [6.05, 2.355, 11.523], [1.99, 6.573, 17.421], [9.812, 5.535, 13.168]]}, "notes_on_the_results": {"known_limit": "Where our DFT code holds a lanthanide's 4f shell in the core, it uses pslibrary's PAW files with an added f projector. That projector was set by agreement with VASP, so a repeat in VASP isn't wholly independent. "}, "run_times": ["melt and quench of 2 cells with the learned potential PET-MAD, 64 runs (160 atoms): 2,062 to 4,887 s each on 4 vCPUs (AMD EPYC, Intel Xeon).", "r²SCAN relaxation in our DFT code, 120 runs (160 atoms): 135 to 909 s each on 16 vCPUs (AMD EPYC, Intel Xeon).", "HSE06 single point in our DFT code, 3 runs (160 atoms): 547 to 818 s each on 16 vCPUs (AMD EPYC)."]}